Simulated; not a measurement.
{"formula": "SrFeAlO4", "space_group": "I-4", "property": "effective masses", "method": {"name": "r²SCAN+U without spin–orbit coupling or phonons, as the bare bands' conductivity masses, averaged over each edge's carriers at 300 K", "program": "Our DFT code and BoltzTraP2 26.3.1"}, "notes": ["A carrier's mass is the harmonic mean over directions.", "The distance to the next band is the least at one k-point, among the states within 0.1 eV of the edge.", "The masses are averaged over magnetic domains.", "The moments are held in their order, which a real crystal may have lost at 300 K. Another order, even of nearly the same energy, can halve or double a heavy mass.", "Values are capped at 50 mₑ. A heavier mass is only rough, and the interpolation's noise can make it far too light.", "These masses can depend strongly on the U, and with the same U two codes differed by a quarter in one of our tests. Real carriers in such a crystal may hop as small polarons, which are left out.", "The remaining notes are on the crystal's structure and ground state.", "In our tests on oxides, the gap in r²SCAN with a U missed measured ones by 0.5 eV on average, and was about as often too wide as too narrow.", "r²SCAN+U can choose the wrong magnetic order, or give one to a crystal that really has none."], "caution": "Some of these results are doubtful; see the notes after them.", "values": {"electron_mass_mₑ": "over 50", "electron_masses_by_direction_mₑ": {"in the ab plane": "over 50", "along c": "over 50"}, "electron_density_of_states_mass_mₑ": 39, "effective_density_of_conduction_states_at_300_K_per_cm3": 6.2e+21, "distance_to_the_next_conduction_band_of_its_spin_eV": 0.14, "hole_mass_mₑ": 21, "hole_masses_by_direction_mₑ": {"in the ab plane": 22, "along c": 20}, "hole_density_of_states_mass_mₑ": 19, "effective_density_of_valence_states_at_300_K_per_cm3": 2e+21, "distance_to_the_next_valence_band_of_its_spin_eV": 0.34}, "structure": {"cell": {"a": 5.365, "c": 7.281}, "sites": [["Sr", "2a", 0, 0, 0], ["Fe", "2c", 0, 0.5, 0.25], ["Al", "2b", 0, 0, 0.5], ["O", "8g", 0.152, 0.2333, 0.3708]], "relaxed_in": "r²SCAN+U (U = 2.5 eV on Fe)", "starting_structure": "a calculated one from the Alexandria database"}, "ground_state": {"method": "r²SCAN+U", "program": "our DFT code", "energy_above_hull_meV_per_atom": 108, "magnetic_order": "antiferromagnetic"}, "repeats": [{"of": "a calculation of effective masses", "report": ["Carrier masses, on the structure that our DFT code relaxed, by BoltzTraP2 on VASP's bands in r²SCAN+U without spin–orbit coupling, whose gap is 3.31 eV. They are averaged over the carriers in all of a band edge's valleys at 300 K, with one relaxation time, and over magnetic domains.", "Electrons: 100 mₑ in the ab plane and 190 along c, with a harmonic mean of 120. Their density-of-states mass, with all bands and valleys, is 36.1 mₑ. At the edge's own wavevector, the next band of its spin lies 0.20 eV higher. Among the states within 0.1 eV of the edge, that vertical distance falls to about 0.14 eV.", "Holes: 23.0 mₑ in the ab plane and 20.8 along c, with a harmonic mean of 22.2. Their density-of-states mass, with all bands and valleys, is 19.7 mₑ. At the edge's own wavevector, the next band of its spin lies 0.40 eV lower. Among the states within 0.1 eV of the edge, that vertical distance falls to about 0.33 eV.", "A mass over 50 mₑ is only rough, and the interpolation's noise can make it far too light.", "The magnetic cell is twice as large as the crystal's primitive cell. That folds the bands, so the next band can be the same one, brought from another wavevector.", "Each run chooses its own uniform k-mesh, which here has 256 points, so part of any difference from another run may be the mesh's.", "A check of the slopes at some points suggests that the interpolation makes the electrons about 12% too heavy.", "These masses can depend strongly on the U, and with the same U two codes differed by a quarter in one of our tests. Real carriers in such a crystal may hop as small polarons, which are left out."], "run_times": {"this_calculation": ["Our DFT code, r²SCAN+U single point (14 atoms, 48 k-points, spin-polarised): 14 s on 4 vCPUs (AMD EPYC).", "Our DFT code, r²SCAN+U single point (14 atoms, 192 k-points, spin-polarised): 16 s on 16 vCPUs (AMD EPYC).", "BoltzTraP2, band interpolation and Boltzmann transport (14 atoms, 12 bands, 283 irreducible k-points): 6 s on 4 vCPUs (AMD EPYC)."]}}], "notes_on_the_results": {"notes": ["Electrons: 150 mₑ in the ab plane and 200 along c, with a harmonic mean of 160. Their density-of-states mass, with all bands and valleys, is 39.2 mₑ. At the edge's own wavevector, the next band of its spin lies 0.21 eV higher. Among the states within 0.1 eV of the edge, that vertical distance falls to about 0.14 eV.", "The magnetic cell is twice as large as the crystal's primitive cell. That folds the bands, so the next band can be the same one, brought from another wavevector."], "on_the_method": {"known_error": "We have no test on magnets or on bands as narrow as its electrons' and holes', whose masses depend strongly on the functional and the U, and whose real carriers often hop as small polarons."}}, "run_times": {"this_property": ["Our DFT code, r²SCAN+U single point with band energies, 5 runs (14 atoms, 192 k-points, spin-polarised): from 14 s (bands at 1 k-point) to 59 s (bands at 320 k-points) on 16 vCPUs (AMD EPYC), summing to 3.1 min.", "BoltzTraP2, band interpolation and Boltzmann transport (14 atoms, 12 bands, 306 irreducible k-points): 6 s on 4 vCPUs (AMD EPYC).", "Together these used 49 vCPU-minutes."]}}